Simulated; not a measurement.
{"formula": "Ce6PSe3S2", "space_group": "C2/m", "property": "relaxed structure and formation energy", "method": {"name": "r²SCAN", "program": "dft", "known_error": "On compounds other than oxides and halides in our tests, it missed measured formation enthalpies by 0.06 eV per atom and volumes by 1.6% on average. Its competing phases and elements may have used any of our builds. Put on one zero, their energies agreed within 0.13 meV per atom in nine of ten, but about one magnetic run in fifty ended in another state."}, "notes": ["A learned potential took the relaxation's first steps, and DFT finished it. No distortion of lower symmetry was looked for, except any that an order of spins or orbitals brings, so the crystal may be unstable against one.", "The hull is built from a list of measured and predicted phases of these elements, in the same method. Most of those were relaxed by a learned potential and then loosely by DFT, which in a few left the potential's cell as it was.", "The states at the Fermi level are averaged over about 0.1 eV.", "A label such as Ce1 counts that element's sites, in the structure's order.", "Our list of phases has no other structure of this formula, so none was compared.", "r²SCAN leaves the 4f electron of trivalent Ce at the Fermi level, which can make an insulator a metal. A partly filled 4f shell has several states in r²SCAN, and a calculation can end in one that is up to 0.1 eV per atom above the lowest.", "r²SCAN can give a metal moments that are too large, or that the real one lacks, and can choose the wrong order.", "The moment on Ce is the spin alone, without the orbital moment, which opposes the spin and is usually larger."], "caution": "Some of these results are doubtful; see the notes after them.", "values": {"formation_energy_eV_per_atom": -2.185, "energy_above_hull_meV_per_atom": 0, "cohesive_energy_eV_per_atom": 5.58, "band_gap_eV": 0.0, "states_at_fermi_level_per_eV_per_atom": 0.68, "unenhanced_sommerfeld_coefficient_mJ_per_K2_per_mol_of_atoms": 1.6, "density_g_per_cm3": 6.16, "volume_Å3_per_atom": 26.33, "magnetic_order": "antiferromagnetic", "kind_of_order_is_decided_in_this_method": false, "net_moment_μB_per_formula_unit": 0.0, "dimensions_of_bonding": 3, "is_polar": false, "nearest_neighbours_Å": {"Ce–P": 2.89, "Ce–S": 2.91, "Ce–Se": 3.04}, "neighbours": {"Ce1": "1 P at 2.89 Å, 2 S at 2.91 Å and 3 Se (2 at 3.04 and 1 at 3.06 Å) [CePS₂Se₃ octahedron]", "Ce2": "1 P at 2.89 Å, 2 S at 2.91 Å and 3 Se (2 at 3.04 and 1 at 3.06 Å) [CePS₂Se₃ octahedron]", "P": "6 Ce at 2.89 Å", "Se1": "6 Ce (4 at 3.04 and 2 at 3.06 Å)", "Se2": "6 Ce (4 at 3.04 and 2 at 3.06 Å)", "S": "6 Ce at 2.91 Å"}, "lowest_mixture_of_other_formulas": [{"formula": "Ce4PSe3", "space_group": "Cmmm", "share_of_atoms": 0.667, "formation_energy_eV_per_atom": -2.1, "structure_is_from": "OQMD"}, {"formula": "CeS", "space_group": "Fm-3m", "share_of_atoms": 0.333, "formation_energy_eV_per_atom": -2.349, "structure_is_from": "the Materials Project"}], "energy_above_that_mixture_meV_per_atom": -2}, "structure": {"cell": {"a": 7.255, "b": 12.571, "c": 7.339, "beta": 109.23}, "sites": [["Ce", "4i", 0.2534, 0, 0.7673], ["Ce", "8j", 0.2428, 0.1653, 0.2324], ["P", "2a", 0, 0, 0], ["Se", "2d", 0, 0.5, 0.5], ["Se", "4h", 0, 0.1669, 0.5], ["S", "4g", 0, 0.3333, 0]], "relaxed_in": "r²SCAN", "before_relaxation": {"source": "a calculated one from the Alexandria database", "space_group": "C2/m", "cell": {"a": 7.114, "b": 12.325, "c": 7.188, "beta": 109.28}, "sites": [["Ce", "4i", 0.2548, 0, 0.7663], ["Ce", "8j", 0.2444, 0.1663, 0.2341], ["P", "2a", 0, 0, 0], ["Se", "2d", 0, 0.5, 0.5], ["Se", "4h", 0, 0.1662, 0.5], ["S", "4g", 0, 0.3332, 0]]}}, "notes_on_the_results": {"notes": ["Through its 1 P, 3 Se and 2 S, each Ce shares edges with 12 Ce, and corners with 6 Ce (Ce–P/S/Se–Ce 179 to 180°).", "The formation energy is relative to fcc Ce, black P (measured enthalpies usually start from red P or else from white P, which lies higher), trigonal Se and orthorhombic S₈.", "The magnetic order is undecided, since the lowest states are too close to rank with confidence."]}, "run_times": {"relaxation_and_ground_state": ["The learned potential PET-MAD, first guess at the structure, which DFT may not use (12 atoms): 14 s on 4 vCPUs (AMD EPYC).", "r²SCAN single point (12 atoms, 32 k-points, spin-polarised): 5.5 min on 4 vCPUs (AMD EPYC).", "r²SCAN single point, 24 runs (spin-polarised): from 40 s (12 atoms, 108 k-points, light settings) to 18 min (24 atoms, 144 k-points) on 16 vCPUs (AMD EPYC), summing to 2.3 h.", "r²SCAN single point, 2 runs (24 atoms, 144 k-points, spin-polarised): 8.3 to 15 min each on 32 vCPUs (AMD EPYC).", "r²SCAN relaxation, with its SCF unconverged, 3 runs (spin-polarised): from 92 s (12 atoms, 135 k-points) to 3.0 min (12 atoms, 288 k-points) on 16 vCPUs (AMD EPYC), summing to 6.5 min.", "r²SCAN relaxation (12 atoms, 135 k-points, spin-polarised, 6 steps): 13 min on 16 vCPUs (AMD EPYC).", "r²SCAN relaxation, 2 runs (spin-polarised, 4 steps): 6.3 min (24 atoms, 64 k-points) and 9.6 min (12 atoms, 288 k-points) on 32 vCPUs (AMD EPYC).", "r²SCAN single point (12 atoms, 108 k-points, light settings): 12 s on 4 vCPUs (AMD EPYC).", "r²SCAN single point, 9 runs (12 atoms, spin-polarised): from 13 s (108 k-points, light settings) to 65 s (288 k-points) on 16 vCPUs (AMD EPYC), summing to 4.9 min.", "r²SCAN single point, with its SCF unconverged, 3 runs (24 atoms, spin-polarised): from 4.1 min (144 k-points) to 11 min (60 k-points, light settings) on 16 vCPUs (AMD EPYC), summing to 20 min.", "r²SCAN relaxation, 2 runs (12 atoms, 5×5×5 k-mesh, spin-polarised, 4 steps): 39 to 45 s each on 16 vCPUs (AMD EPYC).", "r²SCAN single point with band energies, with its SCF unconverged (24 atoms, 144 k-points, bands at 148 k-points, spin-polarised): 4.0 min on 16 vCPUs (AMD EPYC).", "r²SCAN single point with band energies (24 atoms, 144 k-points, bands at 148 k-points, spin-polarised): 5.8 min on 32 vCPUs (AMD EPYC).", "Together these used 74 vCPU-hours."]}}